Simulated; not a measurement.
{"formula": "HfO2", "space_group": "P4_2/nmc", "property": "point defect", "of": {"defect": "O vacancy"}, "method": {"name": "r²SCAN supercell at one k-point, searched from several starting structures in PBEsol, relaxed in VASP, given its energies by single points in our DFT code, corrected for its size, and set against HSE06's band edges, with VASP's changes of energy in a larger supercell of 144 atoms", "program": "VASP 6.6.1 for the supercells' structures, with our DFT code for their energies, our DFT code for the band edges and the permittivity, and pydefect 0.10.1 for the correction", "known_error": "Seven anion vacancies' levels were 0.6 eV from measured ones on average; formation energies were 0.5 eV off for Schottky and Frenkel pairs, nearly all in halides, and a like calculation of neutral oxygen vacancies was 0.8 eV off; those tests had no larger supercell. All those tests but the oxygen vacancies' had VASP's energies for the supercells, and not our DFT code's. The cells weren't relaxed again in our DFT code, which would usually change the energies only slightly. A capture's relaxation and emission peak are more sensitive to that."}, "notes": ["Charges from +2 to −4 were calculated, in a supercell of 60 atoms whose images lie 9.5 Å apart. There, at one mean-value k-point, away from Γ, VASP relaxed 16 defect structures with PBEsol, and then, with r²SCAN, the best at each charge that the defect held. A relaxation stops, often at its first step in the second functional, once it is predicted to gain under 4 meV more in the first or 8 meV in the second, and that gain is counted. One that runs out of steps may have up to 50 meV left. The size correction (after Kumagai and Oba) uses a static permittivity of 17 to 174 by axis.", "The remaining notes are on the crystal's structure and ground state.", "The gap in r²SCAN is typically 20 to 30% too narrow, by our tests."], "caution": "Some of these results are doubtful; see the notes after them.", "values": {"host_band_gap_eV": 6.37, "stable_charges": [2, 0], "further_charges_may_be_stable": true, "transition_levels": [{"charges": "+2/0", "above_valence_band_eV": 4.63, "below_conduction_band_eV": 1.73}], "formation_energy_with_fermi_level_at_valence_band_top_eV": {"+2": -8.41, "+1": -3.64, "0": 0.85}, "formation_energy_with_fermi_level_in_mid_gap_eV": -2.05, "growth_for_these_energies": {"favours_the_defect": "most", "chemical_potentials_from_elements_at_0_K_eV": {"O": -5.59}, "in_equilibrium_with": ["solid Hf₃O (structure by analogy)"]}, "opposite_growth": {"chemical_potentials_from_elements_at_0_K_eV": {"O": -1.1}, "in_equilibrium_with": ["O₂ gas at 1000 K and 1 bar"], "adds_to_formation_energy_eV": 4.49}, "capture_of_a_carrier": {"charge_before": 0, "captures": "hole", "zero_phonon_line_eV": 4.49, "relaxation_energy_eV": null, "mean_phonon_energy_meV": null, "huang_rhys_factor": null, "classical_barrier_to_nonradiative_capture_eV": null, "emission_peak_if_radiative_eV": null, "emission_width_at_300_K_eV": null}}, "structure": {"origin_choice": 2, "cell": {"a": 3.577, "c": 5.203}, "sites": [["Hf", "2a", 0.75, 0.25, 0.75], ["O", "4d", 0.25, 0.25, 0.0539]], "relaxed_in": "r²SCAN", "starting_structure": "a calculated one from the Materials Project"}, "ground_state": {"method": "r²SCAN", "program": "our DFT code", "energy_above_hull_meV_per_atom": 48, "magnetic_order": "none"}, "notes_on_the_results": {"notes": ["Aligned by the mean electrostatic potential, HSE06's valence-band top lies 0.68 eV below r²SCAN's, and its conduction-band bottom 0.44 eV above r²SCAN's, whose gap is 5.25 eV with the supercell's settings. These values leave out spin–orbit coupling, which hardly changes the ground state's gap. Unless it is said below, a deep level stays put while those edges move, so its depth changes by that edge's shift.", "The formation energies and levels are from single points in our DFT code with r²SCAN, at the same k-point, on the structures that VASP relaxed: the perfect cell's and the defect's at charges of +2, +1, 0, −1, −2, −3 and −4. The elements' energies are our DFT code's too, as the chemical potentials are. The structures, the spins, the orbitals that decide which states count, the changes in the larger supercell and the relaxation that follows a capture are VASP's. So are r²SCAN's own gap and band edges above, and the energy by which the perfect crystal traps a carrier, which therefore compares only roughly with the energies here.", "With r²SCAN, VASP also relaxed the states that are stable or nearly so in a larger supercell, of 144 atoms whose images lie 12.6 Å apart, and corrected them likewise. That changed their energies by −0.19 eV at +2, −0.06 eV at +1, −0.06 eV at 0, −0.12 eV at −1, −0.21 eV at −2, −0.12 eV at −3 and −0.39 eV at −4. The results include those changes, while the structures, the relaxation that follows a capture and any other state's energy are the first cell's. Counting from the valence-band top, the first cell alone gave (+2/0) at 4.57 eV; (0/−4) at 5.19 eV. Not all of that is settled. A still larger cell might move the formation energy by up to as much again, either way.", "The level (+2/0) takes more than one electron at once (negative U), and there the charge +1 lies 0.14 eV higher.", "At a charge of +2, its 4 nearest Hf (at first 2.06 to 2.39 Å away) move about 0.2 Å outwards. At a charge of 0, its 4 nearest Hf (at first 2.06 to 2.39 Å away) move about 0.05 Å inwards. At a charge of −4, its 4 nearest Hf (at first 2.06 to 2.39 Å away) move about 0.3 Å inwards.", "At a charge of 0 the defect can capture a hole from the valence-band top, which frees 4.49 eV. The energy that the atoms then give to phonons is too sensitive to the small forces that were left on the initial structure, so it isn't given, and nor is what follows from it. Any error in HSE06's gap passes into these energies. This capture is at the level (+1/0), 4.49 eV above the valence-band top and 1.88 eV below the conduction-band bottom. That isn't among the levels above, since the state at a charge of +1 misses being stable by 0.14 eV where it comes nearest. In that state, with one unpaired electron and 59% of the atoms' spin on two Hf, its 4 nearest Hf (at first 2.06 to 2.39 Å away) move about 0.1 Å outwards. The hole is taken from its band's edge, though by this method it first traps itself in this crystal, by 0.58 eV, which would lower the zero-phonon line by as much.", "At a charge of −4 the defect has more electrons than its kind usually holds. The extra electrons may be trapped on the host's atoms beside it, and no run shows whether they would be lower if trapped far away.", "A charge more negative than −2 would be unusual for this defect, and isn't counted. Whether a charge more negative than 0 is stable isn't known, since that turns on an energy that this method can't give.", "These numbers aren't settled, and are only for information. With the Fermi level at the valence-band top, the formation energy came out at 6.04 eV at a charge of −1, 11.22 eV at −2, 16.37 eV at −3 and 21.28 eV at −4. Counted from the valence-band top, the runs put the level (0/−4) at 5.11 eV.", "O₂ is taken as no richer than at 1000 K and 1 bar, and all else is at 0 K. With the Fermi level less than 4.21 eV above the valence-band top its energy is below zero, so it would form until it had pushed the Fermi level back.", "HSE06 often makes so wide a gap too narrow, by a few tenths of an eV or, in the widest, by over 2 eV, so levels may lie further from one edge or both than is given, and one just inside the true gap may be missed. The edges' error also passes into the formation energies of charged states, and of those with a shallow or localised carrier.", "The remaining notes are on the crystal's structure and ground state.", "The crystal lies 48 meV per atom above another structure of this formula, a measured one (COD 1528988) in space group P2_1/c."]}, "run_times": {"this_property": ["Our DFT code, r²SCAN single point, 9 runs: from 5 s (6 atoms, 150 k-points) to 46 s (59 atoms, 1 k-point, spin-polarised, charged cell) on 4 vCPUs, summing to 4.3 min.", "Our DFT code, HSE06 single point with band energies (6 atoms, 72 k-points, bands at 3 k-points): 16 s on 16 vCPUs (AMD EPYC).", "Our DFT code, r²SCAN single point with band energies (6 atoms, 256 k-points, bands at 4 k-points): 7 s on 4 vCPUs (AMD EPYC).", "Our DFT code, r²SCAN DFPT Γ-point phonons, permittivity and Born charges with their ground state (6 atoms, 150 k-points, further k-points of its own for the field's response): 28 s on 4 vCPUs (AMD EPYC).", "pydefect, finite-size charge corrections, 28 runs: 3 to 4 s each on 4 vCPUs (AMD EPYC), summing to 88 s.", "Its runs, timed or not, include those on the perfect crystal, and any on an element, but not those behind its hull of competing phases."]}}